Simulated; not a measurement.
{"formula": "CuN3", "space_group": "I4_1/amd", "property": "relaxed structure and ground state", "method": {"name": "r²SCAN+D3", "program": "dft", "in_general": "The crystal is relaxed with density functional theory in a plane-wave PAW code, using r²SCAN+D3, with spin. That is r²SCAN, a meta-GGA functional, with the D3(BJ) correction for dispersion forces. DFT starts from a learned potential's guess (PET-MAD or PET-OMat) where that lies near the starting structure, and from the starting structure too where the guess goes far. A few collinear magnetic orders are tried wherever a moment survives, and the relaxation keeps the starting symmetry unless such an order lowers it. All this is at 0 K, for perfectly ordered crystals, without zero-point energy, spin–orbit coupling or a Hubbard U. D3 adds an attraction between pairs of atoms, whose strength goes by their elements and their numbers of neighbours. It is used with Becke–Johnson damping and without its three-body term. D4 has one, but its pair terms differ too, since they depend on charges and have other fitted numbers. In the binding between layers, chains or molecules, that difference outweighed the triples in about half of 38 crystals that we compared. For some elements the pairs' strength can change abruptly with the number of neighbours, which put steps of up to 75 meV per atom in the energies of their measured crystals as we scaled the cells. Such steps turned up with Cr, Mn, Fe, Co, Ni, Ge, Mo, Tc, Ru, Pd, In, Sn, W, Re, Tl and Pb, though seldom with some of them.", "caveats": ["r²SCAN makes azides too stable beside N₂. In our tests without dispersion, 11 metal azides all came out below their measured formation enthalpies (Gray and Waddington, 1956, Proc. R. Soc. Lond. A 235, 106), by 0.5 to 1.1 eV for each N₃ group. So an azide can seem stable though the real one would release energy by giving off N₂."]}, "notes": ["r²SCAN makes azides too stable beside N₂. In our tests without dispersion, 11 metal azides all came out below their measured formation enthalpies (Gray and Waddington, 1956, Proc. R. Soc. Lond. A 235, 106), by 0.5 to 1.1 eV for each N₃ group. So an azide can seem stable though the real one would release energy by giving off N₂."], "values": {"volume_Å3_per_atom": 11.76, "density_g_per_cm3": 3.73, "formation_energy_eV_per_atom": 0.591, "band_gap_eV": 1.19, "least_direct_gap_eV": 1.19, "magnetic_order": "none"}, "structure": {"origin_choice": 2, "cell": {"a": 8.06, "c": 5.794}, "sites": [["Cu", "8c", 0, 0, 0], ["N", "8d", 0, 0, 0.5], ["N", "16h", 0, 0.0619, 0.6839]], "relaxed_in": "r²SCAN+D3", "starting_structure": "a measured one from the Crystallography Open Database", "before_relaxation": {"space_group": "I4_1/a", "origin_choice": 2, "cell": {"a": 8.653, "c": 5.594}, "sites": [["Cu", "8c", 0, 0, 0], ["N", "8d", 0, 0, 0.5], ["N", "16f", 0.077, 0.077, 0.375]]}}, "measured": ["The calculation began from the structure of COD 2310148 (Wilsdorf, Acta Crystallographica, 1948, doi:10.1107/S0365110X48000314)."], "notes_on_the_results": {"notes": ["Relaxed CuN₃: space group I4_1/amd, 16 atoms in the primitive cell, 11.76 Å³ per atom, 3.73 g/cm³", "The crystal began in space group I4_1/a with 16 atoms in the primitive cell, and ended within 0.03 Å of this higher symmetry.", "Neighbours: Cu has 6 N (2 at 1.90 and 4 at 2.55 Å, the nearest two 180° apart) [2 more N at 2.90 Å]. N1 has 2 N at 1.18 Å (180° apart). N2 has 1 N at 1.18 Å and 3 Cu (1 at 1.90 and 2 at 2.55 Å). The shortest Cu–Cu distance is 3.20 Å.", "DFT ends in this structure both from the starting structure and from a learned potential's guess.", "Formation energy: 0.591 eV per atom, from fcc Cu (space group Fm-3m) and N₂ molecules.", "Magnetism: no moments survive from a start with parallel spins.", "Band gap (r²SCAN+D3): 1.19 eV, direct, at Γ."]}, "run_times": {"this_calculation": ["The learned potential PET-MAD, first guess at the structure, which DFT may not use (16 atoms): 13 s on 4 vCPUs (Intel Xeon).", "r²SCAN+D3 single point, 2 runs (16 atoms, 45 k-points, spin-polarised): 23 s each on 4 vCPUs (Intel Xeon).", "r²SCAN+D3 relaxation, 3 runs (16 atoms): from 19 s (32 k-points, 6 steps) to 37 s (45 k-points, 11 steps) on 4 vCPUs (AMD EPYC), summing to 86 s.", "r²SCAN+D3 relaxation (16 atoms, 256 k-points, 2 steps): 12 s on 16 vCPUs (Intel Xeon).", "r²SCAN+D3 single point with band energies, 2 runs (16 atoms, 45 k-points): 4 s (bands at 3 k-points) and 9 s (bands at 60 k-points) on 4 vCPUs (AMD EPYC).", "s-dftd3, D3 dispersion energies at several volumes (16 atoms): 1 s on 4 vCPUs (Intel Xeon).", "Together these used 14 vCPU-minutes."]}}